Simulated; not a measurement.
{"series": "Core levels after a step on α-cristobalite SiO₂(101) with 4.9 single silanols per nm²: HfL₄ binds at O–H and loses L as HL", "what_changes": "the ligand L", "about": "These values are gathered from the members' own records, and the series may have further members that aren't given here. A pair of members is compared in the methods that have both. The methods disagree on it if two put it in opposite orders, each by more than any stated margin, and it's otherwise too close to tell if one is within that margin. Signs are counted likewise. A percentage is null where the mean size is within the margin. Agreement between methods doesn't show that they're right.", "quantities": [{"quantity": "Hf 4f7/2 binding energy from the clean face's vacuum level, in eV", "methods_and_checks": ["Plane-wave PAW DFT in VASP 6.6.1, as the difference of total energies with and without a core hole, corrected on a surface for the hole's periodic images. Each functional takes the same structure, which r²SCAN+rVV10 in our DFT code relaxed, mostly from a learned potential's proposal. Each element's binding energies are tied to one measured line, so the functionals' agreement on their size shows little, and it's their changes between members that test them. The runs have a frozen core, and on our test molecules r²SCAN's 2p shifts of Al, Si, P and S were on average 6 to 7% larger than all-electron PySCF's, by up to 0.6 eV, and some metals' were off by as large a share or more. A small shift whose initial- and final-state parts nearly cancel can be off by a larger one. A member with unlike atoms of an element gives the sort that its note names. Unless the quantity names an element, that atom can be of another element from one member to the next, as the one that binds comes first. Outside metals each face has its own zero, its vacuum level, so a change of binding energy between faces includes that of their potentials, and spectra wouldn't show it as it stands. Members can differ in their site and coverage, and their own records have the known errors."], "members": [{"member": "Br", "note": "4f7/2 of Hf in Br3Hf, bonded to 3 Br, and to 2 O of the surface; its sort is unchecked against measurements", "r²SCAN": 23.1, "HSE06": 23.12, "PBEsol": 22.68}, {"member": "Cl", "note": "4f7/2 of Hf in Cl3Hf, bonded to 3 Cl, and to 2 O of the surface; its sort is unchecked against measurements", "r²SCAN": 23.26, "HSE06": 23.28, "PBEsol": 22.84}, {"member": "I", "note": "4f7/2 of Hf in HfI3, bonded to 3 I, and to 2 O of the surface; its sort is unchecked against measurements", "r²SCAN": 22.85, "HSE06": 22.9, "PBEsol": 22.47}, {"member": "NEtMe", "note": "4f7/2 of Hf in C9H24HfN3, bonded to 3 N, and to 2 O of the surface; its own record has a doubt; its sort is unchecked against measurements", "r²SCAN": 20.91, "HSE06": 20.92, "PBEsol": 20.6}, {"member": "NEt₂", "note": "4f7/2 of Hf in C12H30HfN3, bonded to 3 N, and to 2 O of the surface; its own record has a doubt; its sort is unchecked against measurements", "r²SCAN": 20.87, "HSE06": 20.88, "PBEsol": 20.56}, {"member": "OEt (monomer)", "note": "4f7/2 of Hf in C6H15HfO3, bonded to 3 O, and to 2 O of the surface; its sort is unchecked against measurements", "r²SCAN": 21.72, "HSE06": 21.74, "PBEsol": 21.37}, {"member": "OMe (monomer)", "note": "4f7/2 of Hf in C3H9HfO3, bonded to 3 O, and to 2 O of the surface; its sort is unchecked against measurements", "r²SCAN": 22.24, "HSE06": 22.27, "PBEsol": 21.89}, {"member": "OiPr (monomer)", "note": "4f7/2 of Hf in C9H21HfO3, bonded to 3 O, and to 2 O of the surface; its sort is unchecked against measurements", "r²SCAN": 21.93, "HSE06": 21.96, "PBEsol": 21.59}], "agreement": {"margin": 0.1, "all methods": {"on_each_member's_sign": {"agree": 8, "disagree": 0}, "on_each_pair's_order": {"agree": 27, "disagree": 0, "too_close_to_tell": 1}}, "HSE06 against r²SCAN": {"on_each_member's_sign": {"agree": 8, "disagree": 0}, "on_each_pair's_order": {"agree": 27, "disagree": 0, "too_close_to_tell": 1}, "mean_difference": 0.0237, "mean_absolute_difference_as_percent_of_the_mean_size": 0.1, "mean_absolute_difference_in_changes_between_members_as_percent_of_their_mean_size": 1.3}, "PBEsol against r²SCAN": {"on_each_member's_sign": {"agree": 8, "disagree": 0}, "on_each_pair's_order": {"agree": 27, "disagree": 0, "too_close_to_tell": 1}, "mean_difference": -0.36, "mean_absolute_difference_as_percent_of_the_mean_size": 1.6, "mean_absolute_difference_in_changes_between_members_as_percent_of_their_mean_size": 4.6}}}, {"quantity": "shift from the substrate's own line, of a surface atom that the species has changed, in eV", "methods_and_checks": ["Plane-wave PAW DFT in VASP 6.6.1, as the difference of total energies with and without a core hole, corrected on a surface for the hole's periodic images. Each functional takes the same structure, which r²SCAN+rVV10 in our DFT code relaxed, mostly from a learned potential's proposal. Each element's binding energies are tied to one measured line, so the functionals' agreement on their size shows little, and it's their changes between members that test them. The runs have a frozen core, and on our test molecules r²SCAN's 2p shifts of Al, Si, P and S were on average 6 to 7% larger than all-electron PySCF's, by up to 0.6 eV, and some metals' were off by as large a share or more. A small shift whose initial- and final-state parts nearly cancel can be off by a larger one. A member with unlike atoms of an element gives the sort that its note names. Unless the quantity names an element, that atom can be of another element from one member to the next, as the one that binds comes first. Outside metals each face has its own zero, its vacuum level, so a change of binding energy between faces includes that of their potentials, and spectra wouldn't show it as it stands. Members can differ in their site and coverage, and their own records have the known errors."], "members": [{"member": "Br", "note": "1s of surface O bonded to Si, and to Hf of the species; its sort is unchecked against measurements", "r²SCAN": -0.75, "HSE06": -0.75, "PBEsol": -0.7}, {"member": "Cl", "note": "1s of surface O bonded to Si, and to Hf of the species; its sort is unchecked against measurements", "r²SCAN": -0.67, "HSE06": -0.67, "PBEsol": -0.63}, {"member": "I", "note": "1s of surface O bonded to Si, and to Hf of the species; its sort is unchecked against measurements", "r²SCAN": -0.85, "HSE06": -0.84, "PBEsol": -0.8}, {"member": "NEtMe", "note": "1s of surface O bonded to Si, and to Hf of the species; its own record has a doubt; its sort is unchecked against measurements", "r²SCAN": -1.64, "HSE06": -1.64, "PBEsol": -1.58}, {"member": "NEt₂", "note": "1s of surface O bonded to Si, and to Hf of the species; its own record has a doubt; its sort is unchecked against measurements", "r²SCAN": -1.72, "HSE06": -1.72, "PBEsol": -1.66}, {"member": "OEt (monomer)", "note": "1s of surface O bonded to Si, and to Hf of the species; its sort is unchecked against measurements", "r²SCAN": -1.4, "HSE06": -1.4, "PBEsol": -1.35}, {"member": "OMe (monomer)", "note": "1s of surface O bonded to Si, and to Hf of the species; its sort is unchecked against measurements", "r²SCAN": -1.04, "HSE06": -1.02, "PBEsol": -0.99}, {"member": "OiPr (monomer)", "note": "1s of surface O bonded to Si, and to Hf of the species; its sort is unchecked against measurements", "r²SCAN": -1.18, "HSE06": -1.17, "PBEsol": -1.12}], "agreement": {"margin": 0.1, "all methods": {"on_each_member's_sign": {"agree": 8, "disagree": 0}, "on_each_pair's_order": {"agree": 25, "disagree": 0, "too_close_to_tell": 3}}, "HSE06 against r²SCAN": {"on_each_member's_sign": {"agree": 8, "disagree": 0}, "on_each_pair's_order": {"agree": 25, "disagree": 0, "too_close_to_tell": 3}, "mean_difference": 0.005, "mean_absolute_difference_as_percent_of_the_mean_size": 0.4, "mean_absolute_difference_in_changes_between_members_as_percent_of_their_mean_size": 1.6}, "PBEsol against r²SCAN": {"on_each_member's_sign": {"agree": 8, "disagree": 0}, "on_each_pair's_order": {"agree": 25, "disagree": 0, "too_close_to_tell": 3}, "mean_difference": 0.0525, "mean_absolute_difference_as_percent_of_the_mean_size": 4.5, "mean_absolute_difference_in_changes_between_members_as_percent_of_their_mean_size": 1.6}}}, {"quantity": "N 1s binding energy from the clean face's vacuum level, in eV", "methods_and_checks": ["Plane-wave PAW DFT in VASP 6.6.1, as the difference of total energies with and without a core hole, corrected on a surface for the hole's periodic images. Each functional takes the same structure, which r²SCAN+rVV10 in our DFT code relaxed, mostly from a learned potential's proposal. Each element's binding energies are tied to one measured line, so the functionals' agreement on their size shows little, and it's their changes between members that test them. The runs have a frozen core, and on our test molecules r²SCAN's 2p shifts of Al, Si, P and S were on average 6 to 7% larger than all-electron PySCF's, by up to 0.6 eV, and some metals' were off by as large a share or more. A small shift whose initial- and final-state parts nearly cancel can be off by a larger one. A member with unlike atoms of an element gives the sort that its note names. Unless the quantity names an element, that atom can be of another element from one member to the next, as the one that binds comes first. Outside metals each face has its own zero, its vacuum level, so a change of binding energy between faces includes that of their potentials, and spectra wouldn't show it as it stands. Members can differ in their site and coverage, and their own records have the known errors."], "members": [{"member": "NEtMe", "note": "1s of N in C9H24HfN3, bonded to 2 C and Hf; its own record has a doubt; its sort is unchecked against measurements", "r²SCAN": 402.93, "HSE06": 402.99, "PBEsol": 403.12}, {"member": "NEt₂", "note": "1s of N in C12H30HfN3, bonded to 2 C and Hf; its own record has a doubt; its sort is unchecked against measurements", "r²SCAN": 402.75, "HSE06": 402.8, "PBEsol": 402.95}], "agreement": {"margin": 0.1, "all methods": {"on_each_member's_sign": {"agree": 2, "disagree": 0}, "on_each_pair's_order": {"agree": 1, "disagree": 0}}, "HSE06 against r²SCAN": {"on_each_member's_sign": {"agree": 2, "disagree": 0}, "on_each_pair's_order": {"agree": 1, "disagree": 0}, "mean_difference": 0.055, "mean_absolute_difference_as_percent_of_the_mean_size": 0.0, "mean_absolute_difference_in_changes_between_members_as_percent_of_their_mean_size": 5.6}, "PBEsol against r²SCAN": {"on_each_member's_sign": {"agree": 2, "disagree": 0}, "on_each_pair's_order": {"agree": 1, "disagree": 0}, "mean_difference": 0.195, "mean_absolute_difference_as_percent_of_the_mean_size": 0.0, "mean_absolute_difference_in_changes_between_members_as_percent_of_their_mean_size": 5.6}}}, {"quantity": "C 1s binding energy from the clean face's vacuum level, in eV", "methods_and_checks": ["Plane-wave PAW DFT in VASP 6.6.1, as the difference of total energies with and without a core hole, corrected on a surface for the hole's periodic images. Each functional takes the same structure, which r²SCAN+rVV10 in our DFT code relaxed, mostly from a learned potential's proposal. Each element's binding energies are tied to one measured line, so the functionals' agreement on their size shows little, and it's their changes between members that test them. The runs have a frozen core, and on our test molecules r²SCAN's 2p shifts of Al, Si, P and S were on average 6 to 7% larger than all-electron PySCF's, by up to 0.6 eV, and some metals' were off by as large a share or more. A small shift whose initial- and final-state parts nearly cancel can be off by a larger one. A member with unlike atoms of an element gives the sort that its note names. Unless the quantity names an element, that atom can be of another element from one member to the next, as the one that binds comes first. Outside metals each face has its own zero, its vacuum level, so a change of binding energy between faces includes that of their potentials, and spectra wouldn't show it as it stands. Members can differ in their site and coverage, and their own records have the known errors."], "members": [{"member": "NEtMe", "note": "1s of C in C9H24HfN3, bonded to 3 H and N; its own record has a doubt; its sort is unchecked against measurements", "r²SCAN": 290.55, "HSE06": 290.58, "PBEsol": 290.49}, {"member": "NEt₂", "note": "1s of C in C12H30HfN3, bonded to 2 H, N and C; its own record has a doubt; its sort is unchecked against measurements", "r²SCAN": 290.52, "HSE06": 290.57, "PBEsol": 290.51}, {"member": "OEt (monomer)", "note": "1s of C in C6H15HfO3, bonded to 2 H, O and C; its sort is unchecked against measurements", "r²SCAN": 291.74, "HSE06": 291.77, "PBEsol": 291.72}, {"member": "OMe (monomer)", "note": "1s of C in C3H9HfO3, bonded to 3 H and O; its sort is unchecked against measurements", "r²SCAN": 292.01, "HSE06": 292.04, "PBEsol": 291.96}, {"member": "OiPr (monomer)", "note": "1s of C in C9H21HfO3, bonded to H, O and 2 C; its sort is unchecked against measurements", "r²SCAN": 291.87, "HSE06": 291.92, "PBEsol": 291.9}], "agreement": {"margin": 0.1, "all methods": {"on_each_member's_sign": {"agree": 5, "disagree": 0}, "on_each_pair's_order": {"agree": 8, "disagree": 0, "too_close_to_tell": 2}}, "HSE06 against r²SCAN": {"on_each_member's_sign": {"agree": 5, "disagree": 0}, "on_each_pair's_order": {"agree": 9, "disagree": 0, "too_close_to_tell": 1}, "mean_difference": 0.038, "mean_absolute_difference_as_percent_of_the_mean_size": 0.0, "mean_absolute_difference_in_changes_between_members_as_percent_of_their_mean_size": 1.4}, "PBEsol against r²SCAN": {"on_each_member's_sign": {"agree": 5, "disagree": 0}, "on_each_pair's_order": {"agree": 8, "disagree": 0, "too_close_to_tell": 2}, "mean_difference": -0.022, "mean_absolute_difference_as_percent_of_the_mean_size": 0.0, "mean_absolute_difference_in_changes_between_members_as_percent_of_their_mean_size": 5.1}}}, {"quantity": "O 1s binding energy from the clean face's vacuum level, in eV", "methods_and_checks": ["Plane-wave PAW DFT in VASP 6.6.1, as the difference of total energies with and without a core hole, corrected on a surface for the hole's periodic images. Each functional takes the same structure, which r²SCAN+rVV10 in our DFT code relaxed, mostly from a learned potential's proposal. Each element's binding energies are tied to one measured line, so the functionals' agreement on their size shows little, and it's their changes between members that test them. The runs have a frozen core, and on our test molecules r²SCAN's 2p shifts of Al, Si, P and S were on average 6 to 7% larger than all-electron PySCF's, by up to 0.6 eV, and some metals' were off by as large a share or more. A small shift whose initial- and final-state parts nearly cancel can be off by a larger one. A member with unlike atoms of an element gives the sort that its note names. Unless the quantity names an element, that atom can be of another element from one member to the next, as the one that binds comes first. Outside metals each face has its own zero, its vacuum level, so a change of binding energy between faces includes that of their potentials, and spectra wouldn't show it as it stands. Members can differ in their site and coverage, and their own records have the known errors."], "members": [{"member": "OEt (monomer)", "note": "1s of O in C6H15HfO3, bonded to C and Hf; its sort is unchecked against measurements", "r²SCAN": 536.62, "HSE06": 536.59, "PBEsol": 536.74}, {"member": "OMe (monomer)", "note": "1s of O in C3H9HfO3, bonded to C and Hf; its sort is unchecked against measurements", "r²SCAN": 537.2, "HSE06": 537.19, "PBEsol": 537.33}, {"member": "OiPr (monomer)", "note": "1s of O in C9H21HfO3, bonded to C and Hf; its sort is unchecked against measurements", "r²SCAN": 536.65, "HSE06": 536.64, "PBEsol": 536.77}], "agreement": {"margin": 0.1, "all methods": {"on_each_member's_sign": {"agree": 3, "disagree": 0}, "on_each_pair's_order": {"agree": 2, "disagree": 0, "too_close_to_tell": 1}}, "HSE06 against r²SCAN": {"on_each_member's_sign": {"agree": 3, "disagree": 0}, "on_each_pair's_order": {"agree": 2, "disagree": 0, "too_close_to_tell": 1}, "mean_difference": -0.0167, "mean_absolute_difference_as_percent_of_the_mean_size": 0.0, "mean_absolute_difference_in_changes_between_members_as_percent_of_their_mean_size": 3.4}, "PBEsol against r²SCAN": {"on_each_member's_sign": {"agree": 3, "disagree": 0}, "on_each_pair's_order": {"agree": 2, "disagree": 0, "too_close_to_tell": 1}, "mean_difference": 0.123, "mean_absolute_difference_as_percent_of_the_mean_size": 0.0, "mean_absolute_difference_in_changes_between_members_as_percent_of_their_mean_size": 1.7}}}]}